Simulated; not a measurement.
{"formula": "YCoBN", "space_group": "P4/nmm", "property": "plasma frequency and Fermi velocity", "method": {"name": "r²SCAN", "program": "The DFT code and BoltzTraP2 26.3.1", "known_error": "In our tests on 28 metals, its plasma frequencies missed the measured ones by 13% in the median and were mostly too high, most of all in the magnets Fe and FeSn, at 1.7 and 2.6 times the measured."}, "notes": ["BoltzTraP2 interpolated the bands from 228 irreducible k-points. The sums over the Fermi surface are at 300 K, without spin–orbit coupling. The plasma frequency is Drude's, unscreened. All electrons are taken to have one mean free path λ, which isn't calculated. Correlations that make electrons heavier are left out."], "values": {"plasma_frequency_eV": 2.47, "rms_fermi_velocity_1e5_m_per_s": 3.28, "resistivity_times_mean_free_path_1e-16_ohm_m2": 30.7, "lowest_plasma_frequency_eV": 2.41, "highest_plasma_frequency_eV": 2.5, "resistivity_times_mean_free_path_along_best_axis_1e-16_ohm_m2": 27.6, "resistivity_times_mean_free_path_along_worst_axis_1e-16_ohm_m2": 39.7}, "structure": {"origin_choice": 2, "cell": {"a": 3.465, "c": 7.458}, "sites": [["Y", "2c", 0.25, 0.25, 0.3314], ["Co", "2a", 0.75, 0.25, 0], ["B", "2c", 0.25, 0.25, 0.8519], ["N", "2c", 0.25, 0.25, 0.6482]], "relaxed_in": "r²SCAN", "starting_structure": "a calculated one, made by putting other elements into a structure from the Materials Project or the Crystallography Open Database and relaxing it with the learned potential PET-OMat"}, "ground_state": {"method": "r²SCAN", "program": "dft", "energy_above_hull_meV_per_atom": 0, "magnetic_order": "none"}, "notes_on_the_results": {"notes": ["The plasma frequency is 2.50 eV in the ab plane and 2.41 along c, with a root mean square of 2.47. On their own k-mesh, these sums have 0.24 states per eV and atom at the Fermi level.", "The resistivity times λ is 27.6 × 10⁻¹⁶ Ω m² in the ab plane and 39.7 along c, with a harmonic mean of 30.7."]}, "run_times": {"this_property": ["r²SCAN single point with band energies, 2 runs (8 atoms, 486 k-points): 10 s (bands at 92 k-points) and 18 s (bands at 228 k-points) on 4 vCPUs (AMD EPYC).", "r²SCAN single point with band energies (8 atoms, 486 k-points, bands at 320 k-points): 7 s on 16 vCPUs (AMD EPYC).", "BoltzTraP2, band interpolation and Boltzmann transport, 2 runs (8 atoms, 5 bands): 3 s (92 irreducible k-points) and 3 s (228 irreducible k-points) on 4 vCPUs (AMD EPYC).", "Together these used 4.1 vCPU-minutes."]}}